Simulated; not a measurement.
{"guest": "C", "face": "NiAl(110)", "about": "C in place of Ni, from the face inwards. That bears on whether it gathers at the face of a growing film of NiAl, or is buried in it. The face was cut from the crystal with a = 2.88 Å, with Al and Ni outermost.", "method": "Plane-wave PAW DFT in VASP 6.6.1, with its usual datasets at 450 eV. rev-vdW-DF2 made the structures, from the proposals of the learned potential PET-MAD. RPBE, BEEF-vdW and r²SCAN+rVV10 are single points on those, with all lengths scaled to each one's own lattice. The face is an ideal one, in a small cell with no other defect, and energies are electronic unless they say otherwise. The slab is Al36Ni36, 10.3 Å thick with its lowest 24 atoms held, in a cell of 0.70 nm² by 23.7 Å. Its k-mesh is 3×3 for structures and 4×4 shifted for energies, which are extrapolated from a Gaussian smearing of 0.2 eV, and have a dipole correction. The slab's runs have no spin, and each state was tested for a magnet from one start in rev-vdW-DF2. Against rev-vdW-DF2's, lengths are +1.3% in RPBE, +0.7% in BEEF-vdW, -0.7% in r²SCAN+rVV10. The guest is counted from CH4 less 2 H2, in the gas, and the atom that it replaces from ferromagnetic solid Ni, which needn't be in equilibrium with this compound.", "search": "One Ni atom was replaced in each of 3 of its planes. At each site, PET-MAD relaxed 32 starts up to 1.5 Å off the site, and DFT the lowest one or two that stayed within 2.4 Å of it and left the other atoms on theirs. Any structure in which whole planes of the film had slid was set aside, even if lower, since these values are for the unfaulted film. The guest may be lower between the atoms, on top of the face, or where a neighbour has filled the site, none of which is sought here, and nor is any barrier.", "known_errors": ["Our check against measurements, mostly quoted ones, had only lone atoms in pure metals, with no halogen and only two on a lattice site. It added the interstitials' zero-point energies. For the deepest H's energy against the enthalpy of solution in the bulk, in 14 cases (H), rev-vdW-DF2 was off by a mean 0.11 eV (24% of their mean size), and by 21% in the changes between them, which met our mark. The first figure is 42% in RPBE, 52% in BEEF-vdW and 23% in r²SCAN+rVV10. For the face's state against the deepest, beside the enthalpy of segregation, in 15 cases (C, S, Si and H), rev-vdW-DF2 was off by a mean 0.29 eV (23% of their mean size), and by 56% in the changes between them, which missed our mark. The first figure is 25% in RPBE, 25% in BEEF-vdW and 30% in r²SCAN+rVV10. Those on a lattice site were off by 0.70 eV (50%) and 0.75 eV (79%), against measurements that we had marked beforehand as weak.", "In random samples, the differences between a case's states and tops moved by a mean 0.01 eV (1% of their mean size) and at most 0.10 eV, in 174 cases, with two more k-points each way in rev-vdW-DF2. Lone atoms' formation energies then moved by a mean 0.01 eV (1% of their mean size) and at most 0.14 eV, in 171 cases. The Bader charges' grid wasn't tested.", "Our DFT code, a second code with its own datasets, differed on the energies between states and tops by a mean 0.02 eV (1% of their mean size) and at most 0.14 eV, in 122 cases, and in r²SCAN+rVV10 by a mean 0.02 eV (1% of their mean size) and at most 0.15 eV, in 122 cases. It didn't repeat the formation energies.", "On lattice sites, a larger slab moved those differences in rev-vdW-DF2 by a mean 0.11 eV (13% of their mean size) and at most 0.53 eV, in 18 cases, and the formation energies by a mean 0.09 eV (5% of their mean size) and at most 0.59 eV, in 20 cases.", "Between the atoms, a larger slab moved those differences in rev-vdW-DF2 by a mean 0.08 eV (4% of their mean size) and at most 0.37 eV, in 9 cases, and the formation energies by a mean 0.05 eV (4% of their mean size) and at most 0.20 eV, in 9 cases.", "With three times the starts, on the same potential, 1 of 119 states and 1 of 15 tops were new or over 0.05 eV lower."], "sites": [{"site_under_the_outermost_atoms_Å": 0.2, "the_guest_lies": "beside or over the vacancy, rather than in it", "formation_energy_eV": {"rev-vdW-DF2": 3.59, "RPBE": 4.01, "BEEF-vdW": 3.8, "r²SCAN+rVV10": 3.86, "range": "0.42 eV, 11% of their mean size", "signs": "agree"}, "energy_over_that_at_4.2_Å_eV": {"rev-vdW-DF2": -0.9, "RPBE": -0.91, "BEEF-vdW": -0.95, "r²SCAN+rVV10": -1.12, "range": "0.22 eV, 23% of their mean size", "signs": "agree"}, "in_rev-vdW-DF2": {"move_off_the_site_Å": 1.36, "height_over_the_clean_face's_outermost_atoms_Å": 0.11, "nearest_neighbours_Å": {"Ni": [1.87], "Al": [2.0, 2.0, 2.12]}, "bader_charge_e": -1.97, "largest_move_of_a_film_atom_Å": 0.3, "it_and_its_neighbours_Å": "C 0.00 0.00 0.11; Ni -0.62 1.75 -0.13; Al -1.90 -0.59 0.01; Al 1.86 0.72 0.00; Al -0.02 0.07 -2.01"}}, {"site_under_the_outermost_atoms_Å": 2.1, "the_guest_lies": "beside or over the vacancy, rather than in it", "formation_energy_eV": {"rev-vdW-DF2": 4.4, "RPBE": 4.81, "BEEF-vdW": 4.62, "r²SCAN+rVV10": 4.88, "range": "0.48 eV, 10% of their mean size", "signs": "agree"}, "energy_over_that_at_4.2_Å_eV": {"rev-vdW-DF2": -0.08, "RPBE": -0.1, "BEEF-vdW": -0.13, "r²SCAN+rVV10": -0.09, "range": "0.05 eV, of values near zero", "signs": "agree"}, "in_rev-vdW-DF2": {"move_off_the_site_Å": 1.12, "height_over_the_clean_face's_outermost_atoms_Å": -2.11, "nearest_neighbours_Å": {"Ni": [1.97], "Al": [2.03, 2.03, 2.03, 2.07]}, "bader_charge_e": -2.21, "largest_move_of_a_film_atom_Å": 0.21, "it_and_its_neighbours_Å": "C 0.00 0.00 -2.11; Ni 0.67 -1.85 -2.10; Al 0.09 -0.26 -4.12; Al -1.81 -0.92 -2.10; Al 1.99 0.40 -2.10; Al 0.08 -0.22 -0.05"}}, {"site_under_the_outermost_atoms_Å": 4.2, "the_guest_lies": "beside or over the vacancy, rather than in it", "formation_energy_eV": {"rev-vdW-DF2": 4.49, "RPBE": 4.92, "BEEF-vdW": 4.75, "r²SCAN+rVV10": 4.98, "range": "0.49 eV, 10% of their mean size", "signs": "agree"}, "in_rev-vdW-DF2": {"move_off_the_site_Å": 1.22, "height_over_the_clean_face's_outermost_atoms_Å": -3.31, "nearest_neighbours_Å": {"Ni": [1.93], "Al": [2.0, 2.01, 2.01, 2.01]}, "bader_charge_e": -2.3, "largest_move_of_a_film_atom_Å": 0.29, "it_and_its_neighbours_Å": "C 0.00 0.00 -3.31; Ni -1.25 -0.46 -1.91; Al 0.35 1.62 -2.17; Al 1.30 -1.04 -2.18; Al -0.59 -1.71 -4.18; Al -1.54 0.96 -4.18"}}], "doubts": ["Some of these results are doubtful; see the notes after them."], "notes_on_the_results": {"doubts": ["The state at 2.1 Å isn't the lowest that was found. A structure with the guest over 2.4 Å from the site lies 1.21 eV lower, in rev-vdW-DF2 on the structures' mesh, and such structures weren't sought for themselves."]}, "run_times": ["rev-vdW-DF2 single points on a crystal at several volumes in VASP, 2 runs (1 to 2 atoms): 356 to 381 s each on 16 vCPUs (AMD EPYC).", "RPBE single points on a crystal at several volumes in VASP, 2 runs (1 to 2 atoms): 28 to 41 s each on 16 vCPUs (AMD EPYC).", "BEEF-vdW single points on a crystal at several volumes in VASP, 2 runs (1 to 2 atoms): 380 to 385 s each on 16 vCPUs (AMD EPYC).", "r²SCAN+rVV10 single points on a crystal at several volumes in VASP, 2 runs (1 to 2 atoms): 86 to 106 s each on 16 vCPUs (AMD EPYC).", "a search with the learned potential PET-MAD, 4 runs (72 atoms): 53 to 82 s each on 16 vCPUs (AMD EPYC).", "rev-vdW-DF2 relaxation of a slab in VASP, with the learned potential PET-MAD choosing the steps, 8 runs (72 atoms): 565 to 940 s each on 16 vCPUs (AMD EPYC, Intel Xeon).", "rev-vdW-DF2 single point on a slab in VASP, with Bader's charges by critic2, 6 runs (72 atoms): 379 to 968 s each on 16 vCPUs (AMD EPYC, Intel Xeon).", "RPBE, BEEF-vdW and r²SCAN+rVV10 single points on a slab in VASP, 4 runs (72 atoms): 1,928 to 3,010 s each on 16 vCPUs (AMD EPYC).", "rev-vdW-DF2 test for spin in VASP, 4 runs (72 atoms): 1,270 to 2,026 s each on 16 vCPUs (AMD EPYC).", "rev-vdW-DF2 relaxation of a molecule, and its single points in four functionals, in VASP, 2 runs (2 to 5 atoms): 132 to 153 s each on 16 vCPUs (AMD EPYC)."]}